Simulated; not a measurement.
{"material": "amorphous SiO₂/largely crystalline HfO₂ with an oxide layer of 75% Ti and 25% Sr", "family": "dipole layers between amorphous silica and largely crystalline hafnia", "design": {"dopant": "Ti", "codopant": "Sr", "share": 25}, "added_cations_1e14_per_cm2": {"Sr": 1.81, "Ti": 5.44}, "method": "Learned potentials made this structure. NEP89 quenched the two films, and PET-MAD relaxed them, and then, with every mass set to 25 u, melted the middle of the stack at 5000 K, held it at 3200 K for 4.5 ps, cooled it to 1400 K in 9 ps and then to 100 K, and relaxed it. r²SCAN at 500 eV (PAW, Γ point, dipole correction) then relaxed it for up to 12 steps, towards 0.12 eV/Å. Atoms tagged 0 stayed where the potentials put them, and those tagged 2 moved as one body. The undoped stacks' and crystalline oxides' values were calculated beforehand in the DFT code, with the same PAW files. A threshold shift is the vacuum step of a blank, which is the same stack with a layer of HfO₂, less this stack's.", "check_against_measurements": "This method missed its check: for six elements, differences between mean shifts were 0.32 V off, where 0.25 was allowed and predicting no change gives 0.44. That supports a large change's direction, and not its size. The other quantities are unchecked. Measured with Sr alone, in other stacks: the most negative of five caps of unknown dose (Kirsch et al., Applied Physics Letters, 2008), whose shifts were 0.25 to 0.6 V in size (Sivasubramani et al., VLSI Symposium 2007). Measured with Ti alone, in other stacks: about +0.25 V for 1 nm of its oxide (Maeng et al., Applied Physics Letters 96, 082905, 2010).", "limits": "There is no silicon channel, gate metal or fixed charge, and the layer was put at the interface by hand. The potentials have no explicit long-range electrostatics. PET-MAD's energies favour large dipoles more than r²SCAN's do, so it probably exaggerates differences between layers. The slab's free faces can set its gap. The melt's height is fixed by an assumed volume for each oxide, which the added thickness mostly repeats.", "note": "This is one small glass. Its step scatters from glass to glass by 0.6 to 1.2 V, depending on the layer, so only the mean of many is a prediction. A state's shares are as the DFT code divides it among the atoms, and another division would give other shares.", "zero_of_the_shifts": "The blank only adds HfO₂ to HfO₂, which should shift nothing, yet its vacuum step lies 0.26 ± 0.05 V from that of the stack with no layer, for an unknown cause. So the zero of these shifts is unsure by about that much, and those from the blank were mostly more negative than the measured ones.", "threshold_shift_of_all_cells_V": {"mean": -0.443, "standard_error": 0.079, "cells": 128, "mean_from_the_stack_with_no_layer": -0.178}, "r2SCAN": {"vacuum_step_hafnia_less_silica_eV": -1.084, "slab_gap_eV": 2.754, "highest_filled_state_shares": {"O": 0.95, "Si": 0.0, "Hf": 0.05, "Sr": 0.0, "Ti": 0.0}, "lowest_empty_state_shares": {"O": 0.22, "Si": 0.0, "Hf": 0.03, "Sr": 0.0, "Ti": 0.75}, "threshold_shift_V": -0.465, "largest_force_left_eV_per_angstrom": 0.096, "dopants": {"Sr": {"effective_coordination_number": 5.51, "oxygen_bond_angstrom": 2.511, "share_of_its_oxygens_on_Si": 0.25, "share_of_its_oxygens_on_Hf": 0.67}, "Ti": {"effective_coordination_number": 4.57, "oxygen_bond_angstrom": 1.887, "share_of_its_oxygens_on_Si": 0.17, "share_of_its_oxygens_on_Hf": 0.7}}, "Si_O_Si_bridges": 44, "oxygens_on_one_Si": 8, "O_O_bonds": 0}, "structure_from_the_learned_potentials": {"cell_angstrom": [10.5, 10.5, 29.0], "elements": "O O Si O O O O O O O Si O O O Si Si O O Si Si O O Si Si O O Si O Si Si O Si Si Si Si Si O Si Si O Si O Si O O O O O Si O O O O O O Si O O O O O O O Si O O Si O O O O O Hf O O Hf O O O O O Hf Hf Hf O Hf O O O O Hf O O O Hf O O Hf Hf O O O O O O O Hf O O O Hf Hf Hf O O O O O O O O Hf O O O Hf Hf Hf O Hf O Hf O O Hf O O O O Hf Hf Hf O O Sr O O O O O O Ti Ti Ti Sr O O Ti O O O O Ti O Ti O", "tags": "0101110100101101000010010111110001110000000001010000111101111101111110002112122122111122222122111122112112122111211221212211211212222112112212211111111111111111111111", "positions_angstrom": [[8.918, 8.432, 8.384], [1.365, 8.59, 12.473], [9.775, 1.052, 7.15], [7.847, 10.035, 10.126], [9.748, 8.259, 10.831], [5.611, 0.342, 11.092], [4.837, 8.443, 7.982], [6.601, 1.3, 17.476], [6.283, 1.078, 8.598], [0.777, 1.049, 6.563], [4.267, 5.755, 13.385], [5.702, 6.305, 5.553], [2.422, 6.642, 11.113], [5.006, 6.608, 10.007], [7.134, 6.383, 6.426], [2.755, 7.824, 12.185], [3.78, 4.45, 5.298], [2.109, 9.531, 5.438], [1.842, 8.138, 6.279], [5.511, 2.351, 7.952], [8.496, 2.797, 15.965], [2.535, 3.349, 7.252], [4.111, 5.93, 5.949], [7.984, 3.77, 10.442], [6.579, 3.515, 7.729], [7.544, 10.169, 14.8], [0.555, 1.212, 9.914], [3.621, 4.678, 12.336], [8.193, 4.373, 16.138], [8.416, 8.521, 9.941], [4.159, 5.885, 7.573], [8.142, 3.76, 7.451], [2.794, 3.078, 8.821], [0.179, 9.3, 11.628], [2.404, 5.017, 11.262], [10.391, 3.377, 12.128], [8.94, 2.442, 6.851], [2.239, 0.499, 6.136], [9.228, 8.556, 6.793], [8.087, 7.658, 6.024], [5.133, 6.892, 8.416], [8.111, 5.044, 6.426], [3.501, 2.99, 5.988], [4.367, 2.756, 9.021], [4.866, 2.257, 6.478], [7.474, 2.22, 10.559], [2.849, 6.98, 5.63], [6.778, 4.825, 10.709], [3.508, 9.333, 8.311], [3.264, 0.193, 7.417], [6.653, 6.576, 7.968], [2.259, 8.384, 7.848], [7.35, 7.459, 10.634], [1.056, 4.492, 11.971], [3.266, 0.818, 12.183], [4.068, 10.322, 11.264], [0.204, 7.961, 6.336], [2.519, 4.348, 9.802], [8.999, 4.071, 11.672], [3.249, 7.053, 13.544], [4.006, 8.803, 11.923], [0.864, 10.28, 10.565], [8.663, 4.085, 8.962], [6.815, 0.788, 10.116], [3.521, 9.923, 9.78], [0.045, 2.17, 11.081], [6.252, 6.317, 11.032], [1.87, 1.856, 9.274], [9.723, 10.077, 12.69], [9.102, 10.183, 6.541], [2.8, 1.732, 5.205], [9.939, 0.973, 8.77], [10.318, 8.044, 23.368], [4.658, 8.275, 18.586], [1.63, 8.045, 19.758], [6.818, 2.796, 23.37], [1.804, 5.379, 20.123], [1.571, 4.089, 23.742], [3.318, 1.321, 21.981], [1.483, 2.867, 19.924], [10.316, 9.295, 21.784], [3.318, 2.795, 23.368], [6.364, 9.941, 16.338], [10.085, 3.716, 19.687], [9.954, 0.528, 15.346], [10.474, 2.524, 15.564], [8.568, 1.65, 23.795], [3.318, 6.572, 21.983], [6.819, 6.571, 21.982], [8.566, 9.339, 23.742], [8.568, 5.458, 22.27], [8.643, 8.013, 19.915], [10.319, 6.573, 21.979], [1.567, 1.648, 23.793], [1.61, 1.468, 18.516], [8.212, 2.754, 19.596], [3.212, 5.462, 17.855], [8.438, 1.155, 18.437], [3.318, 8.045, 23.37], [5.068, 1.649, 23.794], [1.47, 0.08, 20.062], [7.317, 9.513, 18.091], [10.318, 1.322, 21.982], [9.683, 5.014, 15.741], [1.392, 6.465, 16.305], [5.069, 6.899, 23.794], [3.327, 4.098, 19.606], [6.817, 9.294, 21.786], [10.317, 4.046, 21.788], [5.947, 8.052, 15.568], [8.641, 6.518, 18.559], [6.477, 8.59, 19.645], [6.819, 8.044, 23.369], [10.302, 7.707, 17.884], [8.789, 0.149, 20.11], [5.064, 4.089, 23.743], [8.565, 4.091, 23.744], [8.721, 7.64, 14.184], [6.818, 1.322, 21.983], [3.535, 0.705, 18.542], [8.57, 6.898, 23.795], [5.068, 0.208, 22.27], [8.594, 5.179, 20.196], [5.242, 3.065, 18.936], [3.318, 4.045, 21.785], [3.348, 9.42, 19.528], [6.68, 4.396, 19.562], [1.567, 0.209, 22.267], [5.149, 10.106, 20.239], [5.068, 5.459, 22.27], [5.067, 9.339, 23.743], [8.567, 0.21, 22.27], [6.818, 4.044, 21.787], [6.696, 6.583, 19.07], [1.485, 6.512, 18.461], [1.566, 9.339, 23.741], [10.241, 10.404, 18.027], [10.378, 5.252, 18.438], [3.318, 9.293, 21.785], [10.318, 2.795, 23.37], [10.319, 9.13, 19.688], [1.567, 5.459, 22.27], [1.567, 6.898, 23.795], [4.61, 0.248, 16.131], [3.324, 1.516, 14.362], [1.857, 3.566, 15.47], [10.426, 2.795, 13.63], [10.224, 2.4, 18.009], [2.933, 2.983, 17.872], [2.149, 9.139, 17.401], [4.935, 5.202, 20.223], [7.299, 6.943, 15.05], [0.768, 9.917, 16.545], [9.203, 9.633, 14.337], [3.682, 7.623, 16.171], [1.566, 1.114, 16.371], [4.24, 5.302, 14.941], [4.754, 1.815, 17.523], [7.133, 5.118, 15.144], [7.726, 4.65, 17.694], [5.684, 6.295, 12.632], [4.57, 2.912, 16.031], [10.212, 6.904, 15.93], [0.201, 8.645, 15.27], [3.266, 4.213, 16.293], [8.3, 7.076, 16.596]]}, "structure_after_r2SCAN": {"cell_angstrom": [10.5, 10.5, 29.0], "elements": "O O Si O O O O O O O Si O O O Si Si O O Si Si O O Si Si O O Si O Si Si O Si Si Si Si Si O Si Si O Si O Si O O O O O Si O O O O O O Si O O O O O O O Si O O Si O O O O O Hf O O Hf O O O O O Hf Hf Hf O Hf O O O O Hf O O O Hf O O Hf Hf O O O O O O O Hf O O O Hf Hf Hf O O O O O O O O Hf O O O Hf Hf Hf O Hf O Hf O O Hf O O O O Hf Hf Hf O O Sr O O O O O O Ti Ti Ti Sr O O Ti O O O O Ti O Ti O", "tags": "0101110100101101000010010111110001110000000001010000111101111101111110002112122122111122222122111122112112122111211221212211211212222112112212211111111111111111111111", "positions_angstrom": [[8.918, 8.432, 8.384], [1.398, 8.601, 12.415], [9.775, 1.052, 7.15], [7.862, 10.044, 10.118], [9.779, 8.27, 10.802], [5.636, 0.357, 11.087], [4.837, 8.443, 7.982], [6.765, 1.311, 17.31], [6.283, 1.078, 8.598], [0.777, 1.049, 6.563], [4.338, 5.789, 13.297], [5.702, 6.305, 5.553], [2.475, 6.692, 11.044], [5.022, 6.616, 10.003], [7.134, 6.383, 6.426], [2.795, 7.856, 12.139], [3.78, 4.45, 5.298], [2.109, 9.531, 5.438], [1.842, 8.138, 6.279], [5.511, 2.351, 7.952], [8.637, 2.81, 15.83], [2.535, 3.349, 7.252], [4.111, 5.93, 5.949], [8.0, 3.775, 10.439], [6.579, 3.515, 7.729], [7.65, 10.231, 14.621], [0.586, 1.222, 9.878], [3.67, 4.719, 12.257], [8.354, 4.395, 15.938], [8.438, 8.535, 9.933], [4.159, 5.885, 7.573], [8.142, 3.76, 7.451], [2.794, 3.078, 8.821], [0.232, 9.318, 11.553], [2.43, 5.068, 11.21], [10.437, 3.428, 12.06], [8.94, 2.442, 6.851], [2.239, 0.499, 6.136], [9.228, 8.556, 6.793], [8.087, 7.658, 6.024], [5.133, 6.892, 8.416], [8.111, 5.044, 6.426], [3.501, 2.99, 5.988], [4.367, 2.756, 9.021], [4.866, 2.257, 6.478], [7.495, 2.226, 10.562], [2.849, 6.98, 5.63], [6.786, 4.821, 10.686], [3.508, 9.333, 8.311], [3.264, 0.193, 7.417], [6.653, 6.576, 7.968], [2.259, 8.384, 7.848], [7.383, 7.463, 10.601], [1.074, 4.577, 11.923], [3.264, 0.899, 12.071], [4.087, 10.362, 11.234], [0.204, 7.961, 6.336], [2.511, 4.362, 9.77], [9.019, 4.102, 11.656], [3.295, 7.057, 13.476], [4.03, 8.869, 11.946], [0.924, 10.282, 10.486], [8.663, 4.085, 8.962], [6.837, 0.8, 10.109], [3.544, 9.904, 9.775], [0.095, 2.241, 10.993], [6.292, 6.323, 10.988], [1.906, 1.829, 9.228], [9.809, 10.183, 12.566], [9.102, 10.183, 6.541], [2.8, 1.732, 5.205], [9.939, 0.973, 8.77], [10.509, 8.073, 23.156], [4.858, 8.334, 18.361], [1.829, 8.078, 19.544], [7.009, 2.826, 23.158], [1.959, 5.393, 19.924], [1.762, 4.119, 23.53], [3.509, 1.35, 21.769], [1.66, 2.879, 19.737], [10.508, 9.325, 21.572], [3.509, 2.824, 23.156], [6.5, 9.967, 16.162], [10.281, 3.756, 19.481], [10.061, 0.551, 15.261], [10.631, 2.572, 15.457], [8.759, 1.68, 23.583], [3.509, 6.601, 21.771], [7.01, 6.6, 21.77], [8.758, 9.369, 23.53], [8.76, 5.488, 22.058], [8.845, 8.042, 19.721], [10.51, 6.603, 21.767], [1.758, 1.678, 23.581], [1.794, 1.491, 18.321], [8.402, 2.794, 19.358], [3.394, 5.515, 17.689], [8.63, 1.193, 18.213], [3.509, 8.074, 23.158], [5.259, 1.678, 23.582], [1.668, 0.103, 19.866], [7.536, 9.522, 17.863], [10.509, 1.352, 21.77], [9.868, 5.001, 15.558], [1.579, 6.508, 16.122], [5.26, 6.928, 23.582], [3.514, 4.138, 19.417], [7.008, 9.324, 21.574], [10.508, 4.075, 21.576], [6.122, 8.071, 15.412], [8.816, 6.559, 18.345], [6.699, 8.64, 19.445], [7.01, 8.073, 23.157], [10.487, 7.743, 17.677], [8.967, 0.186, 19.889], [5.255, 4.119, 23.531], [8.756, 4.12, 23.532], [8.835, 7.716, 13.951], [7.009, 1.351, 21.771], [3.719, 0.756, 18.359], [8.762, 6.928, 23.583], [5.259, 0.238, 22.058], [8.779, 5.211, 19.979], [5.416, 3.11, 18.742], [3.509, 4.074, 21.572], [3.554, 9.466, 19.331], [6.866, 4.438, 19.352], [1.758, 0.239, 22.055], [5.352, 10.15, 20.023], [5.259, 5.489, 22.058], [5.258, 9.368, 23.531], [8.758, 0.24, 22.057], [7.009, 4.073, 21.574], [6.881, 6.645, 18.868], [1.654, 6.537, 18.276], [1.757, 9.369, 23.528], [10.465, 10.456, 17.856], [10.553, 5.288, 18.226], [3.509, 9.323, 21.573], [10.509, 2.824, 23.158], [10.512, 9.161, 19.486], [1.758, 5.489, 22.058], [1.758, 6.928, 23.583], [4.772, 0.314, 15.942], [3.461, 1.611, 14.23], [2.021, 3.612, 15.294], [10.526, 2.8, 13.529], [10.426, 2.455, 17.795], [3.088, 3.032, 17.686], [2.337, 9.208, 17.197], [5.122, 5.24, 20.014], [7.459, 6.968, 14.832], [0.94, 9.945, 16.342], [9.312, 9.693, 14.205], [3.893, 7.628, 16.076], [1.731, 1.158, 16.163], [4.403, 5.348, 14.842], [4.941, 1.855, 17.341], [7.328, 5.132, 14.908], [7.877, 4.72, 17.479], [5.743, 6.34, 12.574], [4.744, 2.973, 15.872], [10.399, 6.912, 15.725], [0.317, 8.676, 15.085], [3.413, 4.246, 16.153], [8.506, 7.085, 16.362]]}, "run_times": ["melt and quench of 2 cells with the learned potential PET-MAD, 64 runs (166 atoms): 2,059 to 6,243 s each on 4 vCPUs (AMD EPYC, Intel Xeon).", "r²SCAN relaxation, 128 runs (166 atoms): 95 to 902 s each on 16 vCPUs (AMD EPYC, Intel Xeon).", "HSE06 single point, 4 runs (166 atoms): 474 to 616 s each on 16 vCPUs (AMD EPYC)."]}